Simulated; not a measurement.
{"formula": "GdRh4B4", "space_group": "P4_2/nmc", "property": "magnetic ground state among collinear orders", "method": {"name": "r²SCAN", "program": "dft", "known_error": "On compounds whose moments are Gd's in our tests, it told rightly whether a magnet has a net moment or is an antiferromagnet in 74 of 88, and gave a net moment to 14 of the 68 antiferromagnets. Its competing phases and elements may have used one too. Put on one zero, their energies agreed within 0.13 meV per atom in nine of ten, but about one magnetic run in fifty ended in another state."}, "notes": ["The moments are spins alone, and a site's is that within a sphere whose radius is about 0.4 of its atom's shortest bond.", "A real form can lie above another if it is made at high pressure or temperature. DFT can also misrank two forms, as r²SCAN puts rutile above anatase, and hcp Co above bcc.", "r²SCAN can choose the wrong magnetic order in a metal."], "caution": "Some of these results are doubtful; see the notes after them.", "structure": {"origin_choice": 2, "cell": {"a": 5.318, "c": 7.442}, "sites": [["Gd", "2a", 0.75, 0.25, 0.75], ["Rh", "8g", 0.25, 0.5016, 0.6053], ["B", "8g", 0.25, 0.0803, 0.9008]], "relaxed_in": "r²SCAN", "starting_structure": "a calculated one from the Materials Project"}, "values": {"magnetic_order": "antiferromagnetic", "kind_of_order_is_decided_in_this_method": false, "net_moment_μB_per_formula_unit": 0.0, "site_moments_μB": {"Gd": [7.02, -7.02]}, "list_of_orders": [{"order": "spins opposed in half of the Gd–Gd pairs at 5.29 Å, half at 5.32 Å and all at 7.44 Å", "energy_meV_per_magnetic_atom": -0.4}, {"order": "spins opposed in half of the Gd–Gd pairs at 5.29 Å, all at 5.32 Å and all at 7.44 Å", "energy_meV_per_magnetic_atom": -0.3}, {"order": "parallel spins", "energy_meV_per_magnetic_atom": 0}, {"order": "the ground state's order (spins opposed in all of the Gd–Gd pairs at 5.29 Å, none at 5.32 Å and none at 7.44 Å)", "energy_meV_per_magnetic_atom": 0.1}]}, "ground_state": {"method": "r²SCAN", "program": "dft", "energy_above_hull_meV_per_atom": 25}, "notes_on_the_results": {"notes": ["By their coarse meshes of k-points, the list's energies can be several meV off.", "Another structure of this formula, one built by analogy with a form of GdIr₄B₄, in space group P4_2/n, lies 23 meV per atom below the crystal.", "The magnetic order is undecided, since the lowest states are too close to rank with confidence. One of them has a net moment of 7.2 μB per formula unit, and the values are for another. Spins are opposed in all of the Gd–Gd pairs at 5.29 Å and in none at 5.32 Å. The spins form alternating (001) layers, 3.7 Å apart.", "This is the lowest state found from seven collinear starts. The list's distances and energies, per Gd, are from rougher runs with fewer k-points, on the structure relaxed from parallel spins. With the full k-points, and relaxed only where that promised a gain, this state lies 0.5 meV per Gd below parallel spins. Relaxing this order promised next to no gain, so its structure is the one to which the parallel start relaxed. The list leaves out further states, from +0.4 up."]}}